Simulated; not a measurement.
{"formula": "MgZnGa6", "space_group": "P4/mmm", "property": "orbital make-up of the electronic states", "method": {"name": "r²SCAN, with Löwdin's projections of the states", "program": "our DFT code", "known_error": "In our tests on 61 crystals, our DFT code and VASP agreed within 0.05 eV on a centre and 1 point on a share nine times in ten, but another choice of orbitals often changes a share by 10 to 60% of itself, and typically moves a centre by 0.1 eV, or by 0.3 for an early metal's d and 0.7 for a metal's p."}, "notes": ["Our DFT code projects the states on free atoms' orbitals, made orthogonal by Löwdin's method, and our own script averages over energy, so counts and shares are approximate.", "A shell's centre is the mean energy of the middle 80% of its filled states, over all its element's atoms, and its marks are the means around their 10% and 90% points. Its count includes its share of the bonds, so a formally empty shell has one too.", "In our tests against measurement (in arXiv:1505.05245 and arXiv:2007.11150), r²SCAN put the d states of Zn and Cd 1.6 to 3.2 eV too high.", "Energies are from the Fermi level, and states are counted down to −17 eV. A shell may have gaps between its marks, so its centre is a mean and needn't be a level. Weight in a distant band can pull a mark far out, and the centre too.", "Densities of states are of both spins, and are converged to about 5%, except beside narrow peaks and in dips. Those at the Fermi level are averaged over about 0.1 eV, so beside a steep edge they take in its tail.", "The rest of the states lies in shells that aren't named, such as most elements' outer s, or in no orbital, as between the atoms. Most metals' empty p shells aren't projected on, so their neighbours' counts and shares take in part of that weight."], "structure": {"cell": {"a": 4.088, "c": 8.313}, "sites": [["Mg", "1a", 0, 0, 0], ["Zn", "1b", 0, 0, 0.5], ["Ga", "1c", 0.5, 0.5, 0], ["Ga", "1d", 0.5, 0.5, 0.5], ["Ga", "4i", 0, 0.5, 0.2566]], "relaxed_in": "r²SCAN", "starting_structure": "a calculated one from the Alexandria database"}, "values": {"filled_shells": {"Zn 3d": {"electrons_per_atom": 10.0, "centre_eV": -7.76, "lower_mark_eV": -8.0, "upper_mark_eV": -7.3}, "Ga 4s": {"electrons_per_atom": 1.3, "centre_eV": -5.62, "lower_mark_eV": -10.1, "upper_mark_eV": -1.1}, "Ga 4p": {"electrons_per_atom": 2.1, "centre_eV": -4.22, "lower_mark_eV": -9.0, "upper_mark_eV": -0.8}}, "states_at_the_fermi_level_per_eV_per_atom": 0.31, "mean_states_per_eV_per_atom_in_ranges_from_the_fermi_level": {"−1.5 to 0 eV": 0.34, "−0.3 to 0 eV": 0.32, "0 to 0.3 eV": 0.31, "0 to 1.5 eV": 0.36}, "shares_at_the_fermi_level_percent": {"Ga 4p": 59, "Ga 4s": 26, "the rest": 15}, "states_at_the_fermi_level_per_eV_per_atom_of_its_element": {"Zn 3d": 0.011, "Ga 4s": 0.11, "Ga 4p": 0.24}}, "ground_state": {"method": "r²SCAN", "program": "our DFT code", "energy_above_hull_meV_per_atom": 113, "magnetic_order": "none"}, "notes_on_the_results": {"notes": ["Within 1.5 eV of the Fermi level the density of states, per eV and atom and averaged over about 0.1 eV, is highest (0.39) at +0.65 eV. Within 1.5 eV of the Fermi level it is lowest (0.31) at +0.05 eV."]}, "run_times": {"this_property": ["Our DFT code, r²SCAN single point with density of states (8 atoms, 405 k-points, 2,048-point k-mesh for the density of states): 11 s on 16 vCPUs (AMD EPYC)."]}}